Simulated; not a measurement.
{"subject": "A step of wet etching: the Si–Si bond of SiH₂(OH)–Si(SiH₃)(GeH₃)₂, attacked in water by HF, with 3 further water molecules", "context": "The cluster is a free molecule that stands for one site of SiGe, with no lattice to hold it. The etchant is met in dilute HF. Clusters and etchants are crossed systematically, so this needn't be a workable etch, and one step's rate isn't a film's etch rate.", "cluster_smiles": "O[SiH2:1][Si:2]([SiH3])([GeH3])[GeH3]", "etchant_smiles": "[FH:3]", "numbered_atoms": "1 is the centre, 2 leaves it, and 3 or an atom like it attacks. Protons on N, O, S and halogens are free to move, so the names are of the starting forms.", "total_charge": 0, "method": {"search": "A learned potential (OrbMol-v2), with a correction for the solvent that we fitted to DFT, searched at random for the complexes, intermediates and saddles, with protons passing directly or by way of the other molecules. It kept only paths on which the named etchant breaks the named bond, though a water may bind the centre too, and which leave the cluster's other bonds whole. So an attack by another of the molecules, on another bond or on a capping group may be faster. Most of that search ran on a quicker network that we taught to copy the potential, which then refined the lowest. All structures are closed shells, so no path by way of radicals, or of the solid's own electrons and holes, was searched.", "structures_and_vibrations": "B3LYP-D4 in PySCF, in a C-PCM continuum of water with SMD's radii (but at least 2 Å for metals), then converged the lowest candidates, followed each saddle downhill to both its ends by relaxations in short steps, and gave the vibrations, by differences of its forces. Its basis is def2-SVP on H to F, and def2-TZVP on heavier atoms without the main groups' f functions, with diffuse functions on N, chalcogens and halogens. Every structure, vibration and energy here is from DFT or beyond. ", "energies": "Final energies are single points by PySCF, in the def2-TZVPD basis with density fitting, in SMD's continuum of water at 25 °C, with SMD18's radii for Br and I and at least 2 Å for each metal. Elements past Kr have def2's scalar-relativistic core potentials, and there is no other relativity, no spin–orbit coupling and no counterpoise correction. The second continuum is C-PCM, with 1.2 times the van der Waals radii (1.32 Å for H, and at least 2.4 Å for metals) and no surface tensions. The values in a vacuum are on the same structures. There most ions with two or more negative charges don't bind their last electrons, which only the basis holds in. CCSD(T) is a composite estimate of its basis limit in a vacuum, with ωB97M-V's solvation energy added: Hartree–Fock in quadruple zeta, MP2's correlation extrapolated from triple and quadruple zeta (both by PySCF), and Psi4's DLPNO-CCSD(T) less its local MP2 in triple zeta, with its normal cut-offs, but for a tight one on pairs and looser ones on triples. The bases are jun-cc-pV(n+d)Z for H, B to F and Al to Cl, cc-pwCVnZ for the d block, and aug-cc-pwCVnZ less its highest diffuse shell for the heavier p block, with core potentials from Cu on. The d block's outer cores and the heavier p block's d shells are correlated, and other cores are frozen. On 14 small reactions of ours, the local approximation was 0.014 eV (0.6% of their mean size) from canonical CCSD(T) on average, and at most 0.04 eV (3%), and bound every complex a little too weakly.", "charges_and_bond_orders": "Charges, Wiberg's bond orders (both in intrinsic atomic orbitals) and frontier levels are ωB97M-V's in SMD. Atoms are numbered by their lines in that point's own structure, and angles are in degrees.", "free_energies": "A free energy adds to each method's energy the zero-point and thermal terms of a rigid rotor and harmonic oscillator, with Grimme's free-rotor entropy for soft modes, at 1 mol/L. Each state is the lowest arrangement that was found for it, with no symmetry number or entropy of conformers, so values are for one bond. Changes of conformer and of hydrogen bonds, the moves of protons away from an intermediate's centre or within the reactants' and products' complexes, and a metal's uptake of water are all taken to be fast.", "barriers_and_rates": "The barrier is the largest rise in free energy along the path, from the separate reactants, their complex, or any intermediate that is reached before that rise's top. B3LYP-D4, with estimated thermal terms, judges which minima off the path are so reached. But where such a minimum seemed deep enough to raise the barrier, and its way in lay within about 30 kJ/mol of that top, ωB97M-V at 25 °C settles it for all methods. Every method's barrier is along the path that is lowest by ωB97M-V, which needn't be its own lowest. Rates are Eyring's, with no tunnelling or recrossing. The continuum is that of pure water at 25 °C at every temperature, which is a rough stand-in for a hot or concentrated bath, and its own entropy is counted in the energy. Bringing molecules together costs a gas's entropy here, so a barrier from the separate reactants probably grows too fast with temperature, by roughly 15 kJ/mol in 100 K, and these rates give no reliable activation energy."}, "known_errors": "These calculations missed their check against measurements, in every method. On 31 measured rates of molecules in water, ωB97M-V's barriers are 13 kJ/mol (17%) off on average, which is over a hundredfold in rate. It orders 49 of 53 clearly different pairs of molecules' rates rightly, but its differences are about as far off as the measured ones are large. Against 19 etch rates of Si, Ge and their compounds, each taken as one site's barrier, it's 27 kJ/mol (30%) off, and orders only 16 of 21 clear pairs rightly, so it doesn't predict selectivities. Its 22 activation energies are 30 kJ/mol (51%) too low on average. No molecule tested an oxidation, fluoride's attack on Si, or any bond of Si or Ge but Si–O, and nothing tested HfO₂, ZrO₂, a low-k film or any III–V compound but AlN. For Si–Si and Si–H bonds, ωB97M-V's barriers are 4 kJ/mol (5%) off on average against five etch rates of silicon, in baths with no oxidant. In our own tests, three new searches in place of the one, with an earlier and less thorough way of following them up, moved 102 barriers by 4 kJ/mol (6%) on average, 13 of them by over 10, and by at most 26. Converging and vibrating the structures again in a triple-zeta basis on every atom moved 21 smaller cases' barriers by 1.2 kJ/mol (1.4%) on average, and by at most 4. The forces leave out the grid's response. Adding it, on a finer grid, moved 34 structures' free energies by 0.3 kJ/mol on average (0.4% of a typical barrier), and by at most 3.", "separate_reactants": {"about": "The zero of every level is the cluster alone at 1 mol/L, and the etchant together with its waters at 1 mol/L, each in the continuum.", "cluster": {"centre": "Si2", "centre's_charge": 0.91, "centre's_neighbours": [{"atoms": "Si2–Si3", "group": "Si(Ge)(Ge)(Si), which leaves", "length_ang": 2.343, "bond_order": 0.95, "charge": -0.16}, {"atoms": "Si2–O1", "group": "OH", "length_ang": 1.67, "bond_order": 0.75, "charge": -0.91, "hydrogen_bonds_accepted": 0, "angle_from_the_leaving_atom": 111}, {"atoms": "Si2–H8", "group": "H", "length_ang": 1.483, "bond_order": 0.93, "charge": -0.15, "angle_from_the_leaving_atom": 112}, {"atoms": "Si2–H9", "group": "H", "length_ang": 1.49, "bond_order": 0.9, "charge": -0.17, "angle_from_the_leaving_atom": 110}], "highest_filled_eV": -9.358, "lowest_empty_eV": 0.706, "imaginary_modes_counted_as_real_per_cm": ["20i"]}, "etchant_with_its_waters": {"molecules": "HF + 3 H₂O", "highest_filled_eV": -11.694}}, "mechanism": "associative: the centre takes a new group, and the bond breaks afterwards", "lowest_path_found": [{"point": "the reactants' complex", "molecules": "Ge₂Si₃H₁₂O + HF + 3 H₂O", "free_energy_at_25_C_kJ_per_mol": {"ωB97M-V": 21.7, "PBE0-D3(BJ)": 16.1, "r²SCAN-D4": 17.7, "LC-ωPBE-D3(BJ)": 20.6, "ωB97M-V in C-PCM": 28.8}, "energy_without_thermal_terms_by_ωB97M-V_kJ_per_mol": -38.3, "centre": "Si2", "centre's_charge": 0.9, "centre's_neighbours": [{"atoms": "Si2–Si3", "group": "Si(Ge)(Ge)(Si), which leaves", "length_ang": 2.345, "bond_order": 0.94, "charge": -0.16}, {"atoms": "Si2–O1", "group": "OH", "length_ang": 1.665, "bond_order": 0.75, "charge": -0.9, "hydrogen_bonds_accepted": 1, "angle_from_the_leaving_atom": 113}, {"atoms": "Si2–H12", "group": "H", "length_ang": 1.49, "bond_order": 0.91, "charge": -0.17, "angle_from_the_leaving_atom": 109}, {"atoms": "Si2–H13", "group": "H", "length_ang": 1.484, "bond_order": 0.93, "charge": -0.15, "angle_from_the_leaving_atom": 111}]}, {"point": "saddle 1", "what": "Between the two ends of its descents, Si2–F7 forms, H23 moves from F7 to O8 and H26 moves from O8 to O9.", "unstable_mode_per_cm": "540i", "that_mode_mostly_changes": ["O9–H26", "O8–H26"], "free_energy_at_25_C_kJ_per_mol": {"ωB97M-V": 54.3, "PBE0-D3(BJ)": 56.2, "r²SCAN-D4": 49.9, "LC-ωPBE-D3(BJ)": 54.5, "ωB97M-V in C-PCM": 67.9}, "energy_without_thermal_terms_by_ωB97M-V_kJ_per_mol": -10.6, "centre": "Si2", "centre's_charge": 0.93, "centre's_neighbours": [{"atoms": "Si2–Si3", "group": "Si(Ge)(Ge)(Si), which leaves", "length_ang": 2.367, "bond_order": 0.91, "charge": -0.14}, {"atoms": "Si2–O1", "group": "OH", "length_ang": 1.779, "bond_order": 0.55, "charge": -0.91, "hydrogen_bonds_accepted": 1, "angle_from_the_leaving_atom": 96}, {"atoms": "Si2–F7", "group": "F", "length_ang": 1.955, "bond_order": 0.3, "charge": -0.65, "hydrogen_bonds_accepted": 1, "angle_from_the_leaving_atom": 86}, {"atoms": "Si2–H12", "group": "H", "length_ang": 1.486, "bond_order": 0.9, "charge": -0.18, "angle_from_the_leaving_atom": 114}, {"atoms": "Si2–H13", "group": "H", "length_ang": 1.48, "bond_order": 0.9, "charge": -0.19, "angle_from_the_leaving_atom": 127}], "other_changing_bonds": [{"atoms": "F7–H23", "length_ang": 1.512, "bond_order": 0.16}, {"atoms": "O8–H26", "length_ang": 1.203, "bond_order": 0.43}, {"atoms": "O9–H26", "length_ang": 1.218, "bond_order": 0.41}]}, {"point": "intermediate 1", "what": "an adduct", "molecules": "Ge₂Si₃H₁₂OF⁻ + H₃O⁺ + 2 H₂O", "free_energy_at_25_C_kJ_per_mol": {"ωB97M-V": 47.4, "PBE0-D3(BJ)": 47.7, "r²SCAN-D4": 42.4, "LC-ωPBE-D3(BJ)": 51.2, "ωB97M-V in C-PCM": 59.3}, "energy_without_thermal_terms_by_ωB97M-V_kJ_per_mol": -17.9, "centre": "Si2", "centre's_charge": 1.0, "centre's_neighbours": [{"atoms": "Si2–Si3", "group": "Si(Ge)(Ge)(Si), which leaves", "length_ang": 2.364, "bond_order": 0.89, "charge": -0.15}, {"atoms": "Si2–O1", "group": "OH", "length_ang": 1.735, "bond_order": 0.63, "charge": -0.84, "hydrogen_bonds_accepted": 1, "angle_from_the_leaving_atom": 121}, {"atoms": "Si2–F7", "group": "F", "length_ang": 1.813, "bond_order": 0.36, "charge": -0.65, "hydrogen_bonds_accepted": 1, "angle_from_the_leaving_atom": 90}, {"atoms": "Si2–H12", "group": "H", "length_ang": 1.494, "bond_order": 0.88, "charge": -0.2, "angle_from_the_leaving_atom": 119}, {"atoms": "Si2–H13", "group": "H", "length_ang": 1.548, "bond_order": 0.78, "charge": -0.29, "angle_from_the_leaving_atom": 92}], "imaginary_modes_counted_as_real_per_cm": ["30i"]}, {"point": "saddle 2", "what": "Between the two ends of its descents, Si2–Si3 breaks.", "unstable_mode_per_cm": "50i", "that_mode_mostly_changes": ["Si2–Si3"], "free_energy_at_25_C_kJ_per_mol": {"ωB97M-V": 59.5, "PBE0-D3(BJ)": 66.6, "r²SCAN-D4": 63.0, "LC-ωPBE-D3(BJ)": 85.8, "ωB97M-V in C-PCM": 67.5}, "energy_without_thermal_terms_by_ωB97M-V_kJ_per_mol": -1.1, "centre": "Si2", "centre's_charge": 1.42, "centre's_neighbours": [{"atoms": "Si2–Si3", "group": "Si(Ge)(Ge)(Si), which leaves", "length_ang": 3.466, "bond_order": 0.1, "charge": -0.44}, {"atoms": "Si2–O1", "group": "OH", "length_ang": 1.661, "bond_order": 0.71, "charge": -0.87, "hydrogen_bonds_accepted": 1, "angle_from_the_leaving_atom": 70}, {"atoms": "Si2–F7", "group": "F", "length_ang": 1.632, "bond_order": 0.61, "charge": -0.58, "hydrogen_bonds_accepted": 1, "angle_from_the_leaving_atom": 170}, {"atoms": "Si2–H12", "group": "H", "length_ang": 1.471, "bond_order": 0.87, "charge": -0.19, "angle_from_the_leaving_atom": 73}, {"atoms": "Si2–H13", "group": "H", "length_ang": 1.471, "bond_order": 0.89, "charge": -0.18, "angle_from_the_leaving_atom": 83}]}, {"point": "intermediate 2", "what": "an intermediate with the bond broken and a new group on the centre", "molecules": "Ge₂Si₂H₉⁻ + SiH₃OF + H₃O⁺ + 2 H₂O", "free_energy_at_25_C_kJ_per_mol": {"ωB97M-V": 44.5, "PBE0-D3(BJ)": 47.8, "r²SCAN-D4": 42.4, "LC-ωPBE-D3(BJ)": 68.4, "ωB97M-V in C-PCM": 57.4}, "energy_without_thermal_terms_by_ωB97M-V_kJ_per_mol": -13.8, "centre": "Si2", "centre's_charge": 1.44, "centre's_neighbours": [{"atoms": "Si2–Si3", "group": "Si(Ge)(Ge)(Si), which leaves", "length_ang": 4.073, "bond_order": 0, "charge": -0.41}, {"atoms": "Si2–O1", "group": "OH", "length_ang": 1.64, "bond_order": 0.78, "charge": -0.88, "hydrogen_bonds_accepted": 1, "angle_from_the_leaving_atom": 47}, {"atoms": "Si2–F7", "group": "F", "length_ang": 1.626, "bond_order": 0.61, "charge": -0.6, "hydrogen_bonds_accepted": 0, "angle_from_the_leaving_atom": 91}, {"atoms": "Si2–H12", "group": "H", "length_ang": 1.472, "bond_order": 0.9, "charge": -0.18, "angle_from_the_leaving_atom": 154}, {"atoms": "Si2–H13", "group": "H", "length_ang": 1.474, "bond_order": 0.89, "charge": -0.19, "angle_from_the_leaving_atom": 76}], "imaginary_modes_counted_as_real_per_cm": ["15i"]}, {"point": "saddle 3", "what": "Between the two ends of its descents, H27 moves from O10 to Si3.", "unstable_mode_per_cm": "662i", "that_mode_mostly_changes": ["O10–H27", "Si3–H27"], "free_energy_at_25_C_kJ_per_mol": {"ωB97M-V": 44.5, "PBE0-D3(BJ)": 48.3, "r²SCAN-D4": 38.5, "LC-ωPBE-D3(BJ)": 64.7, "ωB97M-V in C-PCM": 47.2}, "energy_without_thermal_terms_by_ωB97M-V_kJ_per_mol": -4.9, "note": "By ωB97M-V, with the thermal terms, it lies under a neighbouring minimum, and so is no barrier from that side.", "centre": "Si2", "centre's_charge": 1.44, "centre's_neighbours": [{"atoms": "Si2–Si3", "group": "Si(Ge)(Ge)(Si), which leaves", "length_ang": 4.802, "bond_order": 0, "charge": -0.31}, {"atoms": "Si2–O1", "group": "OH", "length_ang": 1.638, "bond_order": 0.79, "charge": -0.86, "hydrogen_bonds_accepted": 1, "angle_from_the_leaving_atom": 55}, {"atoms": "Si2–F7", "group": "F", "length_ang": 1.63, "bond_order": 0.6, "charge": -0.58, "hydrogen_bonds_accepted": 1, "angle_from_the_leaving_atom": 62}, {"atoms": "Si2–H12", "group": "H", "length_ang": 1.471, "bond_order": 0.89, "charge": -0.18, "angle_from_the_leaving_atom": 100}, {"atoms": "Si2–H13", "group": "H", "length_ang": 1.47, "bond_order": 0.9, "charge": -0.17, "angle_from_the_leaving_atom": 144}], "other_changing_bonds": [{"atoms": "Si3–H27", "length_ang": 1.911, "bond_order": 0.44}, {"atoms": "O10–H27", "length_ang": 1.175, "bond_order": 0.46}]}, {"point": "the products' complex", "molecules": "Ge₂Si₂H₁₀ + SiH₃OF + 3 H₂O", "free_energy_at_25_C_kJ_per_mol": {"ωB97M-V": -86.7, "PBE0-D3(BJ)": -64.6, "r²SCAN-D4": -76.0, "LC-ωPBE-D3(BJ)": -72.4, "ωB97M-V in C-PCM": -78.1}, "energy_without_thermal_terms_by_ωB97M-V_kJ_per_mol": -141.0, "centre": "Si2", "centre's_charge": 1.44, "centre's_neighbours": [{"atoms": "Si2–Si3", "group": "SiH(Ge)(Ge)(Si), which leaves", "length_ang": 4.033, "bond_order": 0, "charge": 0.08}, {"atoms": "Si2–O1", "group": "OH", "length_ang": 1.628, "bond_order": 0.81, "charge": -0.91, "hydrogen_bonds_accepted": 1}, {"atoms": "Si2–F7", "group": "F", "length_ang": 1.629, "bond_order": 0.61, "charge": -0.6, "hydrogen_bonds_accepted": 0}, {"atoms": "Si2–H12", "group": "H", "length_ang": 1.473, "bond_order": 0.89, "charge": -0.19}, {"atoms": "Si2–H13", "group": "H", "length_ang": 1.475, "bond_order": 0.87, "charge": -0.2}], "imaginary_modes_counted_as_real_per_cm": ["23i"]}], "barrier": {"at_25_C_kJ_per_mol": {"ωB97M-V": 59.5, "PBE0-D3(BJ)": 66.6, "r²SCAN-D4": 63.0, "LC-ωPBE-D3(BJ)": 85.8, "ωB97M-V in C-PCM": 67.9}, "range_over_the_methods_kJ_per_mol": 26.3, "that_range_as_percent_of_ωB97M-V's_barrier": 44, "by_ωB97M-V_it_runs": "from the separate reactants to saddle 2", "its_parts_by_ωB97M-V_kJ_per_mol": {"energy_in_a_vacuum": 33.9, "the_continuum": -35.0, "zero_point_energy": 8.7, "thermal_enthalpy": -0.7, "minus_T_times_entropy": 52.6}, "the_same_rise_by_the_structures'_B3LYP-D4_kJ_per_mol": 82.7}, "rates": [{"celsius": 25, "barrier_by_ωB97M-V_kJ_per_mol": 59.5, "log10_of_the_rate_per_second_with_1_mol_per_L_of_etchant": {"ωB97M-V": 2.4, "PBE0-D3(BJ)": 1.1, "r²SCAN-D4": 1.8, "LC-ωPBE-D3(BJ)": -2.2, "ωB97M-V in C-PCM": 0.9}, "log10_of_the_dilute_rate_constant_from_the_separate_reactants_by_ωB97M-V_L_per_mol_s": 2.4}, {"celsius": 80, "barrier_by_ωB97M-V_kJ_per_mol": 69.6, "log10_of_the_rate_per_second_with_1_mol_per_L_of_etchant": {"ωB97M-V": 2.6, "PBE0-D3(BJ)": 1.5, "r²SCAN-D4": 2.1, "LC-ωPBE-D3(BJ)": -1.3, "ωB97M-V in C-PCM": 1.2}}], "another_path": {"mechanism": "associative: the centre takes a new group, and the bond breaks afterwards", "points": ["the reactants' complex", {"point": "saddle 4", "what": "Between the two ends of its descents, Si2–F7 forms, H23 moves from F7 to O9, H27 moves from O9 to O10 and H28 moves from O10 to O1.", "unstable_mode_per_cm": "394i", "that_mode_mostly_changes": ["O10–H27", "O9–H27"], "free_energy_at_25_C_kJ_per_mol": {"ωB97M-V": 58.8, "PBE0-D3(BJ)": 57.1, "r²SCAN-D4": 51.0, "LC-ωPBE-D3(BJ)": 61.6, "ωB97M-V in C-PCM": 75.9}, "energy_without_thermal_terms_by_ωB97M-V_kJ_per_mol": -0.2, "centre": "Si2", "centre's_charge": 0.99, "centre's_neighbours": [{"atoms": "Si2–Si3", "group": "Si(Ge)(Ge)(Si), which leaves", "length_ang": 2.357, "bond_order": 0.89, "charge": -0.15}, {"atoms": "Si2–O1", "group": "OH", "length_ang": 1.711, "bond_order": 0.67, "charge": -0.87, "hydrogen_bonds_accepted": 1, "angle_from_the_leaving_atom": 118}, {"atoms": "Si2–F7", "group": "F", "length_ang": 1.878, "bond_order": 0.32, "charge": -0.64, "hydrogen_bonds_accepted": 1, "angle_from_the_leaving_atom": 91}, {"atoms": "Si2–H12", "group": "H", "length_ang": 1.492, "bond_order": 0.88, "charge": -0.2, "angle_from_the_leaving_atom": 121}, {"atoms": "Si2–H13", "group": "H", "length_ang": 1.545, "bond_order": 0.78, "charge": -0.29, "angle_from_the_leaving_atom": 90}], "other_changing_bonds": [{"atoms": "O1–H28", "length_ang": 1.588, "bond_order": 0.16}, {"atoms": "F7–H23", "length_ang": 1.504, "bond_order": 0.16}, {"atoms": "O9–H27", "length_ang": 1.166, "bond_order": 0.46}, {"atoms": "O10–H27", "length_ang": 1.258, "bond_order": 0.38}]}, {"point": "intermediate 3", "what": "an adduct", "molecules": "Ge₂Si₃H₁₃OF + 3 H₂O", "free_energy_at_25_C_kJ_per_mol": {"ωB97M-V": 12.7, "PBE0-D3(BJ)": 19.9, "r²SCAN-D4": 20.8, "LC-ωPBE-D3(BJ)": 17.9, "ωB97M-V in C-PCM": 19.5}, "energy_without_thermal_terms_by_ωB97M-V_kJ_per_mol": -53.6, "centre": "Si2", "centre's_charge": 0.94, "centre's_neighbours": [{"atoms": "Si2–Si3", "group": "Si(Ge)(Ge)(Si), which leaves", "length_ang": 2.354, "bond_order": 0.94, "charge": -0.14}, {"atoms": "Si2–O1", "group": "OH₂", "length_ang": 2.121, "bond_order": 0.29, "charge": -0.74, "hydrogen_bonds_accepted": 0, "angle_from_the_leaving_atom": 91}, {"atoms": "Si2–F7", "group": "F", "length_ang": 1.715, "bond_order": 0.48, "charge": -0.66, "hydrogen_bonds_accepted": 0, "angle_from_the_leaving_atom": 95}, {"atoms": "Si2–H12", "group": "H", "length_ang": 1.48, "bond_order": 0.91, "charge": -0.17, "angle_from_the_leaving_atom": 120}, {"atoms": "Si2–H13", "group": "H", "length_ang": 1.479, "bond_order": 0.91, "charge": -0.18, "angle_from_the_leaving_atom": 118}]}, {"point": "saddle 5", "what": "Between the two ends of its descents, Si2–Si3 breaks and H26 moves from O1 to O9.", "unstable_mode_per_cm": "78i", "that_mode_mostly_changes": ["Si2–Si3"], "free_energy_at_25_C_kJ_per_mol": {"ωB97M-V": 70.1, "PBE0-D3(BJ)": 68.8, "r²SCAN-D4": 66.6, "LC-ωPBE-D3(BJ)": 84.8, "ωB97M-V in C-PCM": 83.6}, "energy_without_thermal_terms_by_ωB97M-V_kJ_per_mol": 10.7, "centre": "Si2", "centre's_charge": 1.2, "centre's_neighbours": [{"atoms": "Si2–Si3", "group": "Si(Ge)(Ge)(Si), which leaves", "length_ang": 2.678, "bond_order": 0.57, "charge": -0.26}, {"atoms": "Si2–O1", "group": "OH", "length_ang": 1.699, "bond_order": 0.65, "charge": -0.85, "hydrogen_bonds_accepted": 1, "angle_from_the_leaving_atom": 91}, {"atoms": "Si2–F7", "group": "F", "length_ang": 1.716, "bond_order": 0.46, "charge": -0.67, "hydrogen_bonds_accepted": 0, "angle_from_the_leaving_atom": 175}, {"atoms": "Si2–H12", "group": "H", "length_ang": 1.48, "bond_order": 0.88, "charge": -0.2, "angle_from_the_leaving_atom": 84}, {"atoms": "Si2–H13", "group": "H", "length_ang": 1.481, "bond_order": 0.87, "charge": -0.2, "angle_from_the_leaving_atom": 86}], "other_changing_bonds": [{"atoms": "O1–H26", "length_ang": 1.414, "bond_order": 0.25}, {"atoms": "O9–H26", "length_ang": 1.071, "bond_order": 0.58}], "other_imaginary_modes_counted_as_real_per_cm": ["93i"]}, "intermediate 2", "saddle 3", "the products' complex"], "barrier_at_25_C_kJ_per_mol": {"ωB97M-V": 70.1, "PBE0-D3(BJ)": 68.8, "r²SCAN-D4": 66.6, "LC-ωPBE-D3(BJ)": 84.8, "ωB97M-V in C-PCM": 83.6}}, "net_reaction": {"about": "That bond's reaction with the neutral reagent, between separate molecules in the continuum with no explicit water, each at 1 mol/L but for water, which is pure. Against eight measured equilibria, ωB97M-V's net reactions are 28 kJ/mol (109%) too favourable for the four in which HF replaces a borate's OH, and 6 (47%) off on average for the rest. Against the NBS tables (Wagman et al., J. Phys. Chem. Ref. Data 11, Suppl. 2, 1982), ωB97M-V in SMD hydrates a lone HF 14 kJ/mol (43%) too weakly, and a water 4 kJ/mol (16%) too strongly, which by itself makes the side with HF too high.", "smiles": "F + O[SiH2][Si]([SiH3])([GeH3])[GeH3] >> O[SiH2]F + [SiH3][SiH]([GeH3])[GeH3]", "free_energy_at_25_C_kJ_per_mol": {"ωB97M-V": -137.3, "PBE0-D3(BJ)": -113.4, "r²SCAN-D4": -131.2, "LC-ωPBE-D3(BJ)": -120.1, "CCSD(T)": -132.5, "ωB97M-V in C-PCM": -139.9}, "energy_without_thermal_terms_by_ωB97M-V_kJ_per_mol": -127.4}, "starts_in_the_search": 8914, "series": ["SiH₂(OH) bound to a larger piece of Si or SiGe, in which what changes is the group that leaves", "SiH₂(OH)–Si(SiH₃)(GeH₃)₂ with each etchant"], "structures_ang": {"the separate cluster": ["O 0.926 -2.848 -0.877", "Si 1.531 -1.292 -0.911", "Si -0.009 0.227 -0.011", "Si 0.881 2.394 -0.012", "Ge -2.026 0.162 -1.299", "Ge -0.486 -0.453 2.234", "H 0.564 -3.176 -0.039", "H 1.805 -1.030 -2.345", "H 2.819 -1.220 -0.166", "H 2.142 2.446 0.775", "H -0.087 3.348 0.592", "H 1.176 2.843 -1.399", "H -3.086 1.110 -0.699", "H -1.758 0.593 -2.756", "H -2.608 -1.266 -1.314", "H 0.783 -0.387 3.109", "H -1.008 -1.906 2.251", "H -1.561 0.455 2.867"], "the reactants' complex": ["O -1.998 1.038 -0.398", "Si -0.719 1.733 -1.206", "Si 1.318 0.661 -0.756", "Si 2.938 1.501 -2.227", "Ge 1.114 -1.699 -1.112", "Ge 2.042 1.082 1.488", "F -2.487 -2.897 1.210", "O -1.827 0.948 2.327", "O -2.671 -1.446 -1.093", "O -1.020 -1.570 2.564", "H -2.248 0.103 -0.655", "H -0.975 1.713 -2.673", "H -0.675 3.145 -0.751", "H 3.098 2.971 -2.062", "H 4.253 0.859 -1.965", "H 2.561 1.232 -3.641", "H 2.500 -2.333 -1.354", "H 0.478 -2.387 0.112", "H 0.228 -1.993 -2.343", "H 3.561 0.834 1.613", "H 1.327 0.163 2.496", "H 1.763 2.548 1.884", "H -1.845 -2.330 1.797", "H -1.959 1.035 1.351", "H -2.698 1.107 2.721", "H -2.009 -1.796 -1.711", "H -2.605 -2.023 -0.300", "H -0.129 -1.584 2.177", "H -1.318 -0.614 2.507"], "saddle 1": ["O 2.024 1.614 -0.469", "Si 0.854 1.410 0.856", "Si 0.596 -0.931 0.624", "Si -0.636 -1.885 2.370", "Ge 2.757 -1.970 0.592", "Ge -0.457 -1.630 -1.410", "F -0.639 1.304 2.114", "O -2.665 1.174 0.608", "O -2.165 1.937 -1.633", "O 0.288 1.754 -2.548", "H 2.773 0.999 -0.500", "H 1.709 1.815 2.002", "H 0.006 2.456 0.242", "H -2.072 -1.500 2.298", "H -0.114 -1.473 3.701", "H -0.580 -3.374 2.317", "H 3.443 -1.902 1.976", "H 2.681 -3.459 0.185", "H 3.691 -1.260 -0.417", "H -1.854 -1.001 -1.596", "H -0.642 -3.167 -1.407", "H 0.389 -1.279 -2.654", "H -1.879 1.232 1.251", "H -2.380 2.883 -1.686", "H -2.923 0.238 0.566", "H -2.376 1.547 -0.498", "H -1.202 1.841 -1.941", "H 0.998 1.676 -1.855", "H 0.372 0.952 -3.086"], "intermediate 1": ["O -1.927 -0.445 1.609", "Si -0.262 -0.780 1.966", "Si 1.479 0.064 0.609", "Si 2.948 1.349 1.903", "Ge 0.562 1.555 -1.028", "Ge 2.754 -1.550 -0.613", "F -0.465 -2.183 0.836", "O -3.034 -0.635 -0.658", "O -3.301 1.770 -1.591", "O -1.166 -2.034 -1.718", "H -2.244 0.346 2.072", "H 0.080 -1.762 3.038", "H -0.205 0.454 2.898", "H 3.499 0.561 3.041", "H 4.104 1.838 1.101", "H 2.266 2.542 2.477", "H -0.531 2.468 -0.421", "H 1.638 2.482 -1.639", "H -0.088 0.778 -2.196", "H 3.309 -2.654 0.319", "H 3.966 -0.916 -1.336", "H 1.895 -2.249 -1.691", "H -2.607 -0.548 0.286", "H -3.124 0.300 -1.050", "H -2.341 -1.156 -1.207", "H -3.435 1.793 -2.552", "H -2.472 2.256 -1.443", "H -0.769 -2.173 -0.824", "H -0.530 -1.470 -2.188"], "saddle 2": ["O 0.688 -1.917 0.223", "Si -0.040 -1.878 -1.270", "Si 1.552 1.143 -0.673", "Si 3.269 2.728 -0.419", "Ge 0.941 1.768 -2.925", "Ge -0.176 2.384 0.462", "F -0.862 -3.288 -1.268", "O -2.191 -0.135 2.618", "O -0.903 -2.318 2.290", "O -2.392 -4.056 1.133", "H 1.233 -1.095 0.328", "H -1.058 -0.824 -1.395", "H 0.914 -1.958 -2.387", "H 4.477 2.373 -1.228", "H 2.948 4.140 -0.802", "H 3.752 2.809 0.995", "H 0.596 3.267 -3.170", "H -0.301 0.990 -3.452", "H 2.065 1.447 -3.953", "H 0.111 2.564 1.982", "H -1.544 1.628 0.428", "H -0.529 3.815 -0.046", "H -2.001 0.486 1.890", "H -1.553 -3.007 1.890", "H -1.923 0.337 3.424", "H -1.416 -1.435 2.435", "H -0.224 -2.146 1.566", "H -3.338 -3.838 1.117", "H -2.098 -3.985 0.206"], "intermediate 2": ["O -1.076 1.524 1.635", "Si -2.144 0.839 2.674", "Si -0.848 -0.155 -1.058", "Si -2.112 -0.337 -3.030", "Ge -1.138 -2.421 -0.283", "Ge 1.335 -0.426 -2.048", "F -1.493 -0.517 3.291", "O 2.481 2.688 -0.151", "O 1.533 1.522 1.927", "O 1.993 -0.987 1.723", "H -1.045 1.104 0.691", "H -2.351 1.756 3.807", "H -3.376 0.423 1.980", "H -3.578 -0.427 -2.745", "H -1.807 -1.512 -3.906", "H -1.955 0.860 -3.913", "H -2.612 -2.723 0.115", "H -0.327 -2.706 1.017", "H -0.741 -3.580 -1.246", "H 1.432 -1.251 -3.364", "H 2.374 -1.097 -1.100", "H 1.998 0.942 -2.408", "H 0.530 1.611 1.873", "H 3.432 2.871 -0.079", "H 2.294 -1.140 0.808", "H 1.927 1.980 1.096", "H 2.391 2.122 -0.939", "H 1.729 0.512 1.853", "H 1.153 -1.477 1.779"], "saddle 3": ["O -1.750 1.846 -0.716", "Si -2.090 1.245 -2.201", "Si 0.609 -0.935 1.120", "Si 1.630 -2.541 2.495", "Ge -0.740 -2.355 -0.282", "Ge -1.115 -0.125 2.589", "F -0.848 0.319 -2.706", "O 2.015 0.487 -2.876", "O 0.576 3.306 -0.199", "O 2.207 1.254 -0.354", "H 0.538 3.700 0.687", "H -3.277 0.375 -2.193", "H -2.140 2.385 -3.126", "H 2.400 -1.919 3.614", "H 0.683 -3.504 3.135", "H 2.612 -3.376 1.739", "H -1.235 -3.663 0.397", "H -2.029 -1.642 -0.772", "H -0.004 -2.813 -1.570", "H -2.167 0.730 1.816", "H -0.589 0.816 3.705", "H -1.960 -1.208 3.314", "H -1.946 1.337 0.094", "H 2.434 -0.374 -3.035", "H 1.059 0.323 -2.967", "H -0.298 2.875 -0.331", "H 1.628 0.412 0.225", "H 1.617 2.075 -0.282", "H 2.181 0.969 -1.321"], "the products' complex": ["O -0.923 0.123 2.653", "Si 0.662 0.221 3.012", "Si 1.047 -0.346 -0.962", "Si 3.371 -0.608 -0.853", "Ge 0.081 -1.733 -2.652", "Ge 0.489 1.942 -1.386", "F 0.828 0.777 4.534", "O -2.128 -1.859 1.058", "O -2.989 0.170 -0.598", "O -2.201 1.957 1.303", "H -1.645 -1.263 1.673", "H 1.239 -1.134 3.021", "H 1.376 1.187 2.159", "H 3.987 -0.208 -2.146", "H 3.738 -2.023 -0.577", "H 3.948 0.242 0.223", "H 0.290 -3.229 -2.332", "H -1.435 -1.468 -2.759", "H 0.719 -1.438 -4.025", "H 1.462 2.534 -2.428", "H 0.582 2.792 -0.102", "H -0.942 2.067 -1.946", "H -1.437 -2.397 0.644", "H -2.434 0.195 -1.394", "H 0.468 -0.762 0.342", "H -2.683 -0.627 -0.099", "H -1.588 2.608 0.929", "H -1.390 0.882 2.175", "H -2.493 1.400 0.534"], "saddle 4": ["O -0.817 1.749 -1.285", "Si -0.070 0.285 -1.758", "Si 0.751 -1.120 -0.053", "Si 2.799 -2.045 -0.713", "Ge 1.263 0.312 1.800", "Ge -0.606 -2.906 0.783", "F -1.779 -0.478 -1.608", "O 0.946 3.780 -0.684", "O -3.332 -0.258 0.350", "O -2.286 1.856 0.860", "H -0.165 2.481 -1.174", "H -0.138 -0.175 -3.176", "H 1.322 0.941 -1.897", "H 2.630 -2.977 -1.864", "H 3.764 -0.990 -1.130", "H 3.429 -2.818 0.394", "H -0.020 0.780 2.529", "H 2.152 -0.380 2.859", "H 2.010 1.584 1.334", "H 0.201 -3.882 1.671", "H -1.227 -3.735 -0.364", "H -1.775 -2.384 1.652", "H -2.746 -0.456 -0.456", "H 1.524 3.352 -0.031", "H 1.544 4.028 -1.408", "H -3.123 -0.940 1.015", "H -2.877 0.756 0.701", "H -1.691 1.874 0.035", "H -1.682 1.769 1.618"], "intermediate 3": ["O -1.156 -1.311 -1.002", "Si 0.549 -2.317 -0.244", "Si 1.364 -0.328 0.716", "Si 3.672 -0.565 1.052", "Ge 0.998 1.682 -0.524", "Ge 0.404 -0.011 2.889", "F 1.854 -3.292 0.293", "O -3.118 1.736 -1.835", "O -1.203 0.288 -3.175", "O -2.765 0.273 0.529", "H -1.065 -0.747 -1.818", "H 0.759 -2.570 -1.686", "H -0.495 -3.072 0.484", "H 4.368 -0.931 -0.213", "H 4.267 0.710 1.540", "H 3.971 -1.617 2.060", "H -0.476 2.128 -0.475", "H 1.855 2.822 0.072", "H 1.403 1.523 -2.007", "H 1.284 0.922 3.750", "H 0.259 -1.353 3.639", "H -0.999 0.635 2.814", "H -1.732 -0.795 -0.386", "H -3.024 1.315 -0.951", "H -2.887 2.667 -1.694", "H -1.869 0.899 -2.772", "H -0.393 0.816 -3.255", "H -2.267 0.630 1.284", "H -3.558 -0.133 0.916"], "saddle 5": ["O -0.177 0.833 2.130", "Si -1.784 0.378 1.820", "Si -1.137 -0.474 -0.635", "Si 0.715 -1.821 -1.172", "Ge -2.932 -1.713 -1.656", "Ge -0.859 1.293 -2.247", "F -2.351 0.926 3.344", "O 1.805 -0.900 2.410", "O 1.273 2.325 0.784", "O 3.319 0.753 0.696", "H 0.491 0.093 2.241", "H -2.603 1.366 1.081", "H -2.174 -1.025 2.092", "H 0.672 -2.447 -2.528", "H 1.994 -1.050 -1.125", "H 0.888 -2.951 -0.208", "H -3.193 -3.065 -0.937", "H -4.281 -0.947 -1.590", "H -2.733 -2.073 -3.154", "H 0.263 2.296 -1.826", "H -0.469 0.876 -3.692", "H -2.126 2.177 -2.394", "H 3.455 0.342 -0.175", "H 0.916 2.447 -0.121", "H 1.702 -1.797 2.059", "H 0.579 1.728 1.339", "H 2.120 1.759 0.698", "H 2.449 -0.457 1.815", "H 4.179 1.127 0.950"]}, "run_times": ["search by a learned potential (OrbMol-v2) plus a model of solvation (29 atoms): 830 s on 32 vCPUs (AMD EPYC).", "convergence of saddles, with the descents to their ends, by B3LYP-D4 in C-PCM water, in PySCF, 6 runs (29 atoms): 491 to 1,304 s each on 16 vCPUs (AMD EPYC, Intel Xeon).", "relaxation of the lowest candidates by B3LYP-D4 in C-PCM water, in PySCF, 5 runs (29 atoms): 585 to 868 s each on 16 vCPUs (AMD EPYC, Intel Xeon).", "vibrations by B3LYP-D4 in C-PCM water, in PySCF, 10 runs (29 atoms): 561 to 1,084 s each on 32 vCPUs (AMD EPYC, Intel Xeon).", "search by a learned potential (OrbMol-v2) plus a model of solvation, 3 runs (11 to 18 atoms): 23 to 238 s each on 16 vCPUs (AMD EPYC).", "relaxation of the lowest candidates by B3LYP-D4 in C-PCM water, in PySCF (18 atoms): 351 s on 8 vCPUs (Intel Xeon).", "vibrations by B3LYP-D4 in C-PCM water, in PySCF, 2 runs (14 to 18 atoms): 206 to 360 s each on 16 vCPUs (AMD EPYC).", "relaxation of the lowest candidates by B3LYP-D4 in C-PCM water, in PySCF, 4 runs (2 to 14 atoms): 12 to 117 s each on 4 vCPUs (AMD EPYC, Intel Xeon).", "vibrations by B3LYP-D4 in C-PCM water, in PySCF, 3 runs (2 to 11 atoms): 7 to 113 s each on 4 vCPUs (AMD EPYC).", "search by a learned potential (OrbMol-v2) plus a model of solvation, 2 runs (2 to 6 atoms): 11 to 99 s each on 4 vCPUs (AMD EPYC).", "def2-TZVPD single points in PySCF, in four functionals in SMD water, and in ωB97M-V also in C-PCM and a vacuum, 10 runs (29 atoms): 561 to 748 s each on 8 vCPUs (AMD EPYC, Intel Xeon).", "def2-TZVPD single points in PySCF, in four functionals in SMD water, and in ωB97M-V also in C-PCM and a vacuum, 5 runs (2 to 18 atoms): 11 to 331 s each on 4 vCPUs (AMD EPYC)."]}